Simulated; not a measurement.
{"formula": "BaMn3(PO4)3", "space_group": "Imma", "property": "lattice thermal conductivity", "of": {"temperature_K": 300}, "method": {"name": "the phonons' Boltzmann equation with three-phonon, four-phonon and isotope scattering but none by spins, and wave-like tunnelling between branches, on forces from r²SCAN+U", "program": "The DFT code, phono3py 4.13 and FourPhonon 1.3, with our own scripts for the force constants", "known_error": "Our test against measurement left out runs that failed such a check."}, "notes": ["The forces are those of the ferromagnetic state that was calculated, at 0 K. Heat that the spins carry is left out, and so is their scattering of phonons. That scattering would lower the lattice's part, above all where the spins are disordered. In our test at 300 K, MnF₂, MnO and MnTe, and NiO and Fe₂O₃ with a U, came out at 0.7 to 1.4 times their measured conductivities, but Cr₂O₃ at 3.4 times.", "An element's sites are numbered in the order in which the structure lists them.", "Wavevectors q are in the reciprocal axes of the conventional cell.", "The remaining notes are on the crystal's structure and ground state.", "In our tests on oxides of divalent Mn or Ni, the gap in r²SCAN with a U was mostly too narrow, by up to 1.8 eV.", "r²SCAN+U can choose the wrong magnetic order, or give one to a crystal that really has none."], "caution": "Some of these results are doubtful; see the notes after them.", "structure": {"cell": {"a": 10.407, "b": 14.005, "c": 6.729}, "sites": [["Ba", "4e", 0, 0.25, 0.3871], ["Mn", "4a", 0, 0, 0], ["Mn", "8g", 0.25, 0.6322, 0.25], ["P", "4e", 0, 0.25, 0.8995], ["P", "8g", 0.25, 0.0707, 0.25], ["O", "8h", 0, 0.1598, 0.0263], ["O", "8i", 0.1183, 0.25, 0.7581], ["O", "16j", 0.1381, 0.0018, 0.7999], ["O", "16j", 0.2113, 0.1304, 0.4287]], "relaxed_in": "r²SCAN+U (U = 1.7 eV on Mn)", "starting_structure": "a measured one from the Crystallography Open Database"}, "values": {"conductivity_W_per_m_K": null}, "ground_state": {"method": "r²SCAN+U", "program": "dft", "energy_above_hull_meV_per_atom": 0, "magnetic_order": "ferromagnetic", "kind_of_order_is_decided_in_this_method": false}, "notes_on_the_results": {"notes": ["The conductivity isn't settled, since the mesh of phonons is too coarse for it.", "The solution itself came to 3.10 W/(m K), as a mean over directions. That and the figures below may be far off, and count as no values. The force constants were fitted to the forces in 38 randomly displaced supercells, with Born charges found by perturbation theory with PBEsol+U, on the crystal as relaxed in that, with a U of 3.9 eV on Mn.", "By direction, the solution came to 2.91 W/(m K) along a, 2.66 along b and 3.74 along c.", "The heat capacity is 2.21 MJ/(m³ K). In displacements as large as classical thermal motion's, the cubic forces are 14% of the harmonic ones. The strongest bonds set that figure, which says little of a loosely held atom. Over all the modes, most of which carry little heat, the phonons' widths are on average 2.0% of their frequencies. Four-phonon collisions make 5% of the scattering of those that carry the heat.", "Half of the heat is carried by phonons below 53 cm⁻¹, and nine tenths below 203, in a spectrum that reaches 1156 and whose widest gap runs from 631 to 815. Half is carried by free paths of over 28 nm, in modes that hold 0.60% of the heat capacity. Half is carried by phonons that are faster than 2.8 km/s, and half by those that live longer than 7.6 ps. These medians follow whichever modes still carry the heat, so more scattering can raise them.", "By frequency, in steps of 50 cm⁻¹ from zero, the shares of the heat are 45, 29, 11, 4, 2, 1 and 2%, with 5% above 350. By branch, counted from the lowest at each wavevector, the first 6 carry 29, 21, 12, 3, 3 and 2%, and the other 108 together 30%.", "These are the 8 modes with the largest shares of the heat on this mesh of 126 wavevectors, each with its number of equivalent wavevectors, its frequency, speed and lifetime, and their joint share: branch 1 at q = (0, 1/3, 0), ×2, 25 cm⁻¹, 3.0 km/s, 70 ps, 5.3%; branch 1 at q = (0, 0, 1/7), ×2, 20 cm⁻¹, 2.8 km/s, 82 ps, 4.5%; branch 2 at q = (0, 0, 1/7), ×2, 24 cm⁻¹, 3.2 km/s, 54 ps, 3.9%; branch 2 at q = (0, 1/3, 0), ×2, 28 cm⁻¹, 3.3 km/s, 39 ps, 3.5%; branch 3 at q = (0, 1/3, 0), ×2, 48 cm⁻¹, 5.6 km/s, 13 ps, 3.4%; branch 1 at q = (0, 1/3, 1/7), ×4, 36 cm⁻¹, 3.1 km/s, 25 ps, 3.4%; branch 2 at q = (1/3, 0, 0), ×2, 36 cm⁻¹, 3.2 km/s, 25 ps, 3.0%; branch 3 at q = (1/3, 0, 0), ×2, 65 cm⁻¹, 5.2 km/s, 8.9 ps, 2.9%. The modes nearest Γ also stand for the longer waves that the mesh misses, so their shares, and those of the lowest frequencies, depend on the mesh.", "It would be 5% higher without four-phonon scattering, the same with one isotope of each element, and 1% higher by relaxation times. Tunnelling between modes gives 14% of it, or 0.42 W/(m K), which is left out of the shares of the heat above. Our own correction for the longest sound waves, which phono3py's mesh samples poorly, gives 16% of the conductivity. In grains of 100 nm, whose walls scatter every phonon, it is 2.31 W/(m K), or 75% as much. That includes 0.42 W/(m K) of tunnelling, which was calculated again with the walls' scattering added to the modes' widths. Of the heat in those grains, tunnelling aside, half is carried below 73 cm⁻¹ and nine tenths below 288, and the lowest three branches carry 49%. With tunnelling, the conductivity within such a grain is 2.31 W/(m K) along a, 1.75 along b and 2.88 along c. Tunnelling isn't calculated again for the mean values without four-phonon scattering and with one isotope of each element, but is held at 0.42 W/(m K).", "By the fitted force constants, the lowest optical mode at Γ is 68 cm⁻¹, moving the atoms mostly along b, with 83% of its kinetic energy on Ba; and the lowest mode of the waves that double the cell, at q = (1/2, 1/2, 0), is 55 cm⁻¹, with 41% of its kinetic energy on Ba, 25% on O, 21% on Mn (17% on Mn2) and 12% on P. A mode can be low because its atoms are heavy, so these shares needn't show which atom is held most loosely.", "A separate calculation of its harmonic spectrum, by frozen waves, found no imaginary mode at its own wavevectors.", "The remaining notes are on the crystal's structure and ground state.", "The magnetic order is undecided, since the lowest states are too close to rank with confidence.", "The gap depends on the order: in r²SCAN+U and on the same k-points, another state, with opposed spins and no net moment, has a gap that is 0.09 eV wider."]}, "run_times": {"this_property": ["Drawing of randomly displaced supercells: 3 s on 4 vCPUs (Intel Xeon).", "r²SCAN+U single point, 40 runs (spin-polarised): from 1.8 min (114 atoms, 12 k-points) to 6.3 min (190 atoms, 12 k-points) on 16 vCPUs (AMD EPYC), summing to 2.8 h.", "r²SCAN+U single point, 2 runs (190 atoms, 32 k-points, spin-polarised): 8.0 to 8.5 min each on 32 vCPUs (AMD EPYC).", "PBEsol+U single point, 2 runs (38 atoms, 24 k-points, spin-polarised): 31 s to 1.9 min each on 4 vCPUs.", "PBEsol+U single point, 2 runs (38 atoms, spin-polarised): 23 s (96 k-points) and 35 s (128 k-points) on 16 vCPUs (AMD EPYC).", "PBEsol+U search for the lowest filling of the orbitals (38 atoms, 9 k-points, spin-polarised, light settings): 37 s on 4 vCPUs (AMD EPYC).", "PBEsol+U relaxation (38 atoms, 45 k-points, spin-polarised, 6 steps): 37 s on 16 vCPUs (AMD EPYC).", "PBEsol+U single point with band energies, 2 runs (38 atoms, 96 k-points, spin-polarised): 37 s (bands at 15 k-points) and 48 s (bands at 55 k-points) on 16 vCPUs (AMD EPYC).", "PBEsol+U DFPT permittivity and Born charges with their ground state (38 atoms, 96 k-points, further k-points of its own for the field's response, spin-polarised): 5.1 min on 16 vCPUs (AMD EPYC).", "phono3py and FourPhonon, phonon Boltzmann transport with three-phonon scattering and randomly sampled four-phonon processes, after a fit of force constants to given forces (38 atoms, 126 three-phonon q-points): 8.5 min on 16 vCPUs (AMD EPYC).", "Together these used 58 vCPU-hours."]}}